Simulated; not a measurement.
{"formula": "Y2CmN3", "space_group": "P-3m1", "property": "optical response and colour of a metal", "method": {"name": "r²SCAN", "program": "dft", "known_error": "In our tests on 21 metals, its reflectance near 633 nm missed the measured one by 4 percentage points in the median, but by 19 to 28 in copper, TiN and AuAl₂, and in an earlier test by 38 in VN."}, "notes": ["The spectrum is that of independent particles, without local fields or spin–orbit coupling. The free electrons' damping isn't calculated, but taken as 0.1 eV. The transitions between bands are smeared by 0.1 eV, and their lifetimes, which would smooth peaks and dips, are left out.", "A reflectance is a flat surface's at normal incidence, and the colour is that of its mirror reflection in daylight. They and ε are means over polarisations. The film is free-standing and has that mean ε, and the sunlight is AM1.5G. The sphere is far smaller than the wavelength, and a value for a range is a mean over photon energy.", "These are the figures of the magnetic order that is given, and can change much with that order. The plasma energy and colour can be far off if the moments are false. Correlation, which makes the electrons of a narrow f band heavier, is left out, so the real plasma energies are probably lower. r²SCAN misplaces the f levels of Cm, so the transitions from or to them are unreliable.", "The remaining notes are on the crystal's structure and ground state.", "Nearly all the compounds of Cm from which the hull is built are copies of like elements' compounds, so a missing competing phase is likelier than usual.", "r²SCAN can choose the wrong magnetic order in a metal."], "caution": "Some of these results are doubtful; see the notes after them.", "structure": {"cell": {"a": 3.493, "c": 8.578}, "sites": [["Y", "2d", "1/3", "2/3", 0.3363], ["Cm", "1a", 0, 0, 0], ["N", "1b", 0, 0, 0.5], ["N", "2d", "1/3", "2/3", 0.828]], "relaxed_in": "r²SCAN", "starting_structure": "a guess, made by putting other elements into another crystal's structure, with its cell estimated from like compounds, by learned potentials and a fit to DFT's volumes"}, "values": {"unscreened_plasma_energy_of_free_electrons_eV": null, "polarisation_of_plasmon_and_onset": "none, as they are those of the mean ε", "lowest_plasmon_eV": null, "interband_onset_eV": null, "reflectance_percent": {"450 nm": 25, "550 nm": 26, "633 nm": 27, "650 nm": 27}, "permittivity_at_633_nm": {"ε1": 6.7, "ε2": 5.4}, "interband_ε2": {"0.5 eV": 6.8, "0.75 eV": 6.8, "1 eV": 5.7, "1.25 eV": 5.5, "1.5 eV": 6.4, "2 eV": 5.4, "3 eV": 4.7, "5 eV": 4.6}, "colour_CIELAB": {"L*": 58, "a*": 0, "b*": 2, "C*": 2}, "sunlight_absorbed_by_an_opaque_piece_percent": 72, "daylight_through_a_10_nm_film_percent": 57, "width_of_hyperbolic_range_eV": 0.0, "absorption_of_a_small_sphere_in_water_um2_per_um3": {"400 to 700 nm": 11, "700 to 1350 nm": 5.1}, "mean_interband_ε2_from_800_to_2500_nm": 6.2}, "ground_state": {"method": "r²SCAN", "program": "dft", "energy_above_hull_meV_per_atom": 11, "magnetic_order": "ferromagnetic", "kind_of_order_is_decided_in_this_method": false}, "notes_on_the_results": {"notes": ["In this method it is a semimetal, whose few free carriers depend on how the Fermi level is smeared. Their plasma energy comes out about 1.1 eV (1.2 across c and 1.1 along c), which is too rough to count as a value, and the plasmon gets none either.", "Up to 8 eV, the mean ε₂ of the transitions between bands has local peaks of 7.4 at 0.6 eV and 6.4 at 1.5 eV. It is already over 1 at 0.3 eV, the lowest energy that is looked at, so no onset is given.", "The absorption of a small sphere of it in water has no strong, clear peak between 0.5 and 5 eV, but rises to 24 μm² per μm³ by 5 eV. The sphere's plasmon needs ε₁ near −3.5 and a small ε₂.", "The remaining notes are on the crystal's structure and ground state.", "The magnetic order is undecided, since the lowest states are too close to rank with confidence.", "The ground state's bands, in r²SCAN, touch or overlap only slightly, and that functional can close a real gap."]}, "run_times": {"this_property": ["r²SCAN single point with independent-particle optics (6 atoms, 1,152 k-points, 51 empty bands, k·p interpolation between the k-points, spin-polarised): 73 min on 4 vCPUs (Intel Xeon)."]}}